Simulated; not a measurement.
{"formula": "FeCoPd4", "space_group": "P4/mmm", "property": "plasma frequency and Fermi velocity", "method": {"name": "r²SCAN", "program": "The DFT code and BoltzTraP2 26.3.1", "known_error": "In our tests on 28 metals, its plasma frequencies missed the measured ones by 13% in the median and were mostly too high, most of all in the magnets Fe and FeSn, at 1.7 and 2.6 times the measured."}, "notes": ["BoltzTraP2 interpolated the bands from 225 irreducible k-points. The sums over the Fermi surface are at 300 K, without spin–orbit coupling. The plasma frequency is Drude's, unscreened. All electrons are taken to have one mean free path λ, which isn't calculated. Correlations that make electrons heavier are left out.", "These are the figures of the magnetic order that is given, and can change much with that order.", "The remaining notes are on the crystal's structure and ground state.", "r²SCAN puts the magnetic metals Cr, Fe and Co too low in energy beside many of their compounds, so one that has been made can seem unstable, most of all where that element is among its competing phases.", "r²SCAN can give a metal moments that are too large, or that the real one lacks, and can choose the wrong order."], "values": {"plasma_frequency_eV": 6.48, "rms_fermi_velocity_1e5_m_per_s": 6.09, "resistivity_times_mean_free_path_1e-16_ohm_m2": 8.52, "lowest_plasma_frequency_eV": 5.63, "highest_plasma_frequency_eV": 6.86, "resistivity_times_mean_free_path_along_best_axis_1e-16_ohm_m2": 6.96, "resistivity_times_mean_free_path_along_worst_axis_1e-16_ohm_m2": 15.4, "spin_polarisation_of_current_percent": 36}, "structure": {"cell": {"a": 2.724, "c": 11.3}, "sites": [["Fe", "1a", 0, 0, 0], ["Co", "1d", 0.5, 0.5, 0.5], ["Pd", "2g", 0, 0, 0.3427], ["Pd", "2h", 0.5, 0.5, 0.1591]], "relaxed_in": "r²SCAN", "starting_structure": "a calculated one from the Alexandria database"}, "ground_state": {"method": "r²SCAN", "program": "dft", "energy_above_hull_meV_per_atom": 30, "magnetic_order": "ferromagnetic"}, "notes_on_the_results": {"notes": ["The plasma frequency is 6.86 eV in the ab plane and 5.63 along c, with a root mean square of 6.48.", "The resistivity times λ is 6.96 × 10⁻¹⁶ Ω m² in the ab plane and 15.4 along c, with a harmonic mean of 8.52.", "The mean plasma frequency is 5.33 eV for the majority spin and 3.68 eV for the minority spin, which add in squares. In these sums the two spins have 0.12 and 0.49 states per eV and atom, with root-mean-square velocities of 11.3 and 3.85 × 10⁵ m/s. With one relaxation time, the current's spin polarisation is 36%, in favour of the majority spin."]}, "run_times": {"this_property": ["r²SCAN single point with band energies, 3 runs (6 atoms, 1,296 k-points, spin-polarised): from 17 s (bands at 98 k-points) to 23 s (bands at 320 k-points) on 16 vCPUs (AMD EPYC), summing to 60 s.", "BoltzTraP2, band interpolation and Boltzmann transport, 2 runs (6 atoms, 22 bands): 41 s (98 irreducible k-points) and 49 s (225 irreducible k-points) on 4 vCPUs (AMD EPYC).", "Together these used 22 vCPU-minutes."]}}